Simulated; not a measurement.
{"formula": "Cd3BeTe4", "space_group": "P-43m", "property": "point defect", "of": {"defect": "In on Cd's site"}, "method": {"name": "HSE06 supercell at one k-point, with the atoms held where r²SCAN+rVV10 left them after a search in PBEsol, and corrected for its size", "program": "VASP 6.6.1, with our DFT code for the band gap and the permittivities, and pydefect 0.10.1 for the correction"}, "notes": ["Charges from +1 to −1 were calculated, in a supercell of 48 atoms whose images lie 10.9 Å apart. There, at one mean-value k-point, away from Γ, VASP relaxed eleven defect structures with PBEsol, and then, with r²SCAN+rVV10, the best at each charge that the defect held. A relaxation stops, often at its first step in the second functional, once it is predicted to gain under 4 meV more in the first or 8 meV in the second, and that gain is counted. One that runs out of steps may have up to 50 meV left. The size correction (after Kumagai and Oba) uses a static permittivity of 10.2.", "Only the nearest neighbours are listed, so longer bonds may be left out.", "The remaining notes are on the crystal's structure and ground state.", "The gap in r²SCAN+rVV10 is typically 20 to 30% too narrow, by our tests.", "With spin–orbit coupling a gap in r²SCAN+rVV10 is usually too narrow, so it needn't be nearer the real one than the gap without."], "caution": "Some of these results are doubtful; see the notes after them.", "values": {"host_band_gap_eV": 2.1, "stable_charges": null, "transition_levels": [{"charges": "+1/-1", "above_valence_band_eV": null, "below_conduction_band_eV": null}]}, "structure": {"cell": {"a": 6.294}, "sites": [["Cd", "3c", 0, 0.5, 0.5], ["Be", "1a", 0, 0, 0], ["Te", "4e", 0.2278, 0.2278, 0.2278]], "relaxed_in": "r²SCAN+rVV10", "starting_structure": "a calculated one, made by putting other elements into a structure from the Materials Project or the Crystallography Open Database and relaxing it with the learned potential PET-OMat"}, "ground_state": {"method": "r²SCAN+rVV10", "program": "our DFT code", "energy_above_hull_meV_per_atom": 30, "magnetic_order": "none"}, "notes_on_the_results": {"notes": ["VASP then ran HSE06 on four of the defect's structures and on the perfect cell, with the atoms held. Those are the states that were stable in r²SCAN or might become so, and the hybrid hasn't tested any other charge. The valence-band top is the perfect cell's highest level, moved by r²SCAN's step from its k-point to the true top, and the gap of 2.1 eV is HSE06's by our DFT code. These values leave out spin–orbit coupling, which narrows the ground state's gap by 0.26 eV.", "As the Fermi level rises through the gap, the defect's charge seems to go from +1 to −1. (+1/−1) isn't settled: at a charge of 0, the study in r²SCAN, with self-interaction taken out, traps its electron, and the hybrid binds it less than that study does, and by under 0.6 eV if at all, on a structure from that study. Whatever that state's energy, the charges +1 and −1 cross 1.90 eV above the valence-band top and 0.19 eV below the conduction-band bottom, so the donor level is at least that deep. The charge of −1 may not be stable at all, since the state at a charge of 0 may lie lower.", "Counting from the valence-band top, the study from r²SCAN+rVV10's energies, in the same gap, has (+1/0) at 1.72 eV; (0/−1) at 1.86 eV. That study's energy at a charge of 0 isn't plain r²SCAN's, whose self-interaction tends to spread a carrier. The trapped electron's energy is taken from its orbital, as calculated in the same structure without that carrier. Not all of that study's levels are settled.", "At a charge of +1, it has 4 Te at 2.79 Å, where Cd had 4 Te at 2.82 Å. At a charge of −1, it has 3 Te at 2.93 to 2.99 Å, 2 Cd at 3.09 to 3.13 Å and 1 Be at 3.55 Å, where Cd had 4 Te at 2.82 Å (of which 1 Te is now 4.15 Å away), and lies 1.7 Å off the site.", "With self-interaction taken out, the study in r²SCAN traps an electron 0.37 eV from the conduction-band bottom, at a charge of 0. Methods can differ by half an eV or more on such a carrier, even on one structure.", "These further numbers aren't settled. A state at a charge of 0 isn't counted, since a carrier is bound less than in r²SCAN with its self-interaction taken out. If it is counted, then by HSE06's own states, at +1, 0 and −1, the metastable (+1/0) lies 0.16 eV below the conduction-band bottom."], "on_the_method": {"known_error": "Twenty donors' levels were 0.13 eV from measured ones on average, but the eight deeper than 0.1 eV were 0.3 off and the worst 1.2."}}, "run_times": {"this_property": ["Our DFT code, r²SCAN single point, 2 runs (8 atoms): 6 s (54 k-points) and 12 s (256 k-points) on 4 vCPUs (AMD EPYC).", "Our DFT code, r²SCAN single point with band energies, 2 runs (8 atoms, 54 k-points): 6 s (bands at 8 k-points) and 7 s (bands at 19 k-points) on 4 vCPUs (AMD EPYC).", "Our DFT code, HSE06 single point with band energies (8 atoms, 54 k-points, bands at 2 k-points): 37 s on 16 vCPUs (AMD EPYC).", "Our DFT code, r²SCAN single point with band energies (8 atoms, 5×5×5 k-mesh, bands at 4 k-points): 9 s on 4 vCPUs (AMD EPYC).", "Our DFT code, r²SCAN DFPT Γ-point phonons, permittivity and Born charges with their ground state (8 atoms, 54 k-points, 6×6×6 k-mesh for the density and further k-points of its own for the field's response): 1.8 min on 4 vCPUs (AMD EPYC).", "pydefect, finite-size charge corrections, 16 runs: 2 to 4 s each on 4 vCPUs (AMD EPYC), summing to 43 s.", "Its runs, timed or not, include those on the perfect crystal, and the semilocal search for the defect's structures."]}}